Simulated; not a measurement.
{"molecule": "HfBr3", "what": "How hafnium tribromide ionises, takes up an electron and breaks into ions, in the gas", "formula": "Br3Hf", "about": "Each species is calculated as one molecule in vacuum, in its lowest form found. Molecules are chosen to fill series, and some have never been made.", "series": ["The ions of MBr3, in the gas", "The ions of HfBr2X, in the gas", "The ions of HfX3, in the gas", "The ions of HfCp₃₋ₙBrₙ, in the gas", "The ions of HfCl₃₋ₙBrₙ, in the gas", "The ions of HfBrₙ, in the gas", "The ions of HfBr₃₋ₙ(NMe2)ₙ, in the gas", "Ions by the loss of Br from MBr3, in the gas", "Ions by the loss of Br from HfBr2X, in the gas", "Ions by the loss of X from HfBr2X, in the gas", "Ions by the loss of X from HfX3, in the gas", "Ions by the loss of Br from HfCp₃₋ₙBrₙ, in the gas", "Ions by the loss of Br from HfCl₃₋ₙBrₙ, in the gas", "Ions by the loss of Br from HfBrₙ, in the gas"], "method": {"program": "PySCF 2.15.1, with density fitting. Our own code converges most of its orbitals, by direct minimisation, moves the atoms, and does some of its sums in a faster order.", "structures": "Relaxed in ωB97X-D3(BJ) and def2-TZVP (def2-SVP on C and H past 12 atoms), with core potentials beyond Kr, and with diffuse s and p functions for an anion. Differences of its forces gave the harmonic vibrations. Hirshfeld's charges and spins rest on spherical, spin-restricted Hartree–Fock atoms in their ground configurations, with fractional fillings.", "search": "A neutral's shapes, conformers and spins were searched with the learned potential OrbMol-v2, and then with DFT. Each ion was relaxed in its likely spins, first in def2-SVP, from the neutral's structure, from forms that the potential proposed and, with up to 8 atoms, from stretched and bent ones. It's the lowest form that any start reached, even if its bonds changed. Other isomers weren't searched for, and may lie lower.", "energies": "Differences of single points on those structures, with all electrons and scalar relativity (X2C), in x2c-TZVPPall with diffuse s, p and d functions (on H, x2c-TZVPall with a diffuse s). Each electronic state is the lowest found in ωB97X-D3(BJ), and the other methods start from it. Open shells are unrestricted, and so is a singlet where that was found to lower it. The main method is ωB97M-V, whose VV10 term is added after convergence, and B2GP-PLYP is a double hybrid. Each species has the spin that is lowest in ωB97M-V, unless all three other functionals put another lower. PBE0, and r²SCAN more so, tend to spread a hole or an extra electron too widely, which makes such ions too stable. An anion counts only if it holds its electron, in ωB97M-V and at its own structure, since the energy of one that doesn't depends on the basis.", "CCSD(T)": "On BHandHLYP's determinant of the same state, in x2c-QZVPPall with diffuse s to f functions (on H, x2c-TZVPPall with diffuse s and p). The empty orbitals are cut to the natural ones with fillings over about 10⁻⁴, and MP2 adds the rest. The valence is correlated, with the outer core of groups 1 to 12 and the filled d shell of groups 13 and 14. It isn't extrapolated to a complete basis.", "shared_terms": "Every method's value includes the same spin–orbit shift, from two-component X2C with Boettger's screening, in a split-valence basis, with 30% exact and 70% non-collinear Slater exchange, whose spin part is scaled where a transition metal's spin would otherwise change. In tests that scaling itself lowered a state by up to 0.14 eV (2% of an ionisation energy), and which states had it isn't recorded. The shift can also miss much of a degenerate level's lowering, which matters most in small radicals of heavy metals. Adiabatic values and thresholds are for 0 K, with the same unscaled zero-point energies. Vertical ones have none. An affinity is positive where the anion lies below the neutral.", "neutrals_whose_search_was_refined_in_PBE0-D3(BJ)_in_dft": ["HfBr3", "HfBr2"]}, "checks_against_measurements": ["On 24 measured vertical ionisation energies of transition metals' compounds (d⁰ and d¹⁰ halides and oxides, metallocenes and two carbonyls), ωB97M-V is off by a mean of 0.22 eV (2.3%), which passes the limit of 5% that was set beforehand, as do its trends. It had no case like this one, so this counts as unchecked.", "On 23 measured adiabatic ionisation energies of transition metals' compounds (small oxides, carbonyls, Cp compounds and three monofluorides), ωB97M-V is off by a mean of 0.22 eV (2.9%), which passes the limit of 5% that was set beforehand, as do its trends. It had no case like this one, so this counts as unchecked.", "On 36 measured adiabatic electron affinities of transition metals' compounds (mostly oxides and carbonyls, with only two halides), ωB97M-V is off by a mean of 0.20 eV (9.8%), which passes the limit of 12% that was set beforehand, as do its trends. It had no case like this one, so this counts as unchecked.", "On 14 measured vertical detachment energies (two thirds of them of metal halides' closed-shell anions), ωB97M-V is off by a mean of 0.13 eV (2.7%), but that is too few to judge. It gave no value for 1 more. Its mean signed error is -2.0%, and its largest is 0.22 eV. Its differences between related molecules are 17% off, and 5 of the 5 that are clearly not zero have the right sign. The other methods' mean errors are PBE0-D3(BJ) 11.1% on 14, r²SCAN-D4 15.0% on 14, B2GP-PLYP-D3(BJ) 5.4% on 14, CCSD(T) 1.2% on 14.", "On 16 measured thresholds of dissociative ionisation (of halomethanes, three hydrides and three carbonyls), ωB97M-V is off by a mean of 0.25 eV (2.1%), which passes the limit of 3% that was set beforehand, as do its trends. It had no case like this one, so this counts as unchecked.", "Vertical affinities and the other thresholds have no check of their own."], "check_of_the_search": "120 of these molecules, of up to 25 atoms, were drawn at random and calculated again from other starts, with twice the search. Of 63 main-group ones, 59 kept their ionisation energies and adiabatic affinity within 0.05 eV (about 0.5% of an ionisation energy), and in 1 a value changed by over 0.2 eV or only one search found the ion. Of 57 with a transition metal, 54 kept their ionisation energies and adiabatic affinity within 0.05 eV (about 0.5% of an ionisation energy), and in none a value changed by over 0.2 eV or only one search found the ion.", "check_in_a_second_code": "Psi4 1.11 repeated ωB97M-V's single points for 56 small molecules drawn at random, from its own first guess and with no search for the electronic state. Of 99 adiabatic ionisation energies and affinities, 88 agree within 0.02 eV (about 0.2% of an ionisation energy, or 1% of an affinity), and 9 differ by over 0.1 eV. In 8 of those Psi4's total energies are the higher, as they would be if it stopped in a higher state. The median difference is 0.3 meV. ", "doubts": ["Some of these results are doubtful; see the notes after them."], "ionisation": {"vertical_ionisation_energy": {"eV": {"ωB97M-V": 7.84, "PBE0-D3(BJ)": 7.8, "r²SCAN-D4": 7.85, "B2GP-PLYP-D3(BJ)": 7.73, "CCSD(T)": 7.77}, "agreement": "They agree on its sign, and span 0.12 eV (2% of ωB97M-V's).", "of_which_eV": {"spin–orbit": 0.01}}, "adiabatic_ionisation_energy": {"eV": {"ωB97M-V": 7.61, "PBE0-D3(BJ)": 7.54, "r²SCAN-D4": 7.57, "B2GP-PLYP-D3(BJ)": 7.51, "CCSD(T)": 7.6}, "agreement": "They agree on its sign, and span 0.10 eV (1% of ωB97M-V's).", "of_which_eV": {"zero-point": 0.01, "spin–orbit": -0.02}}, "the_ion's_relaxation_from_the_neutral's_structure_in_ωB97M-V_eV": -0.21, "the_orbital_that_is_emptied_in_ωB97M-V": {"percent_on": {"Hf 5d": 65, "Hf 6s": 27, "beyond the free atoms' filled and partly filled shells": 8}, "rms_radius_Å": 1.5, "without_that_electron_it_is_a": "singlet"}}, "attachment": {"vertical_electron_affinity": {"eV": {"ωB97M-V": 1.34, "PBE0-D3(BJ)": 1.21, "r²SCAN-D4": 1.12, "B2GP-PLYP-D3(BJ)": 1.33, "CCSD(T)": 1.43}, "agreement": "They agree on its sign, and span 0.31 eV (23% of ωB97M-V's).", "of_which_eV": {"spin–orbit": 0.03}}, "adiabatic_electron_affinity": {"eV": {"ωB97M-V": 1.38, "PBE0-D3(BJ)": 1.23, "r²SCAN-D4": 1.21, "B2GP-PLYP-D3(BJ)": 1.36, "CCSD(T)": 1.5}, "agreement": "They agree on its sign, and span 0.29 eV (21% of ωB97M-V's).", "of_which_eV": {"zero-point": 0.01, "spin–orbit": 0.02}}, "anion's_vertical_detachment_energy": {"eV": {"ωB97M-V": 1.48, "PBE0-D3(BJ)": 1.34, "r²SCAN-D4": 1.32, "B2GP-PLYP-D3(BJ)": 1.45, "CCSD(T)": 1.56}, "agreement": "They agree on its sign, and span 0.24 eV (16% of ωB97M-V's).", "of_which_eV": {"spin–orbit": 0.03}}, "the_ion's_relaxation_from_the_neutral's_structure_in_ωB97M-V_eV": -0.04, "the_extra_electron's_orbital_in_the_relaxed_anion_in_ωB97M-V": {"percent_on": {"Hf 5d": 56, "Hf 6s": 38, "beyond the free atoms' filled and partly filled shells": 6}, "rms_radius_Å": 2.0, "without_that_electron_it_is_a": "doublet"}}, "breaking": {"a_threshold_is": "The least energy that an electron has to bring, for two parts at rest in their lowest forms. An ion can appear later than that, since no barrier or rate of breaking is calculated, and attachment happens only at the molecule's resonances, which aren't calculated either. A negative threshold means that the step gives out energy. To break a bond into neutrals or an ion pair, an electron usually has to excite the molecule first, which can take several eV more than the energy given. Only the breaks that are listed were calculated, and another, such as one within a ligand or the loss of H2 or HX, may need less.", "breaks": [{"parts": [{"species": "HfBr2", "name": "hafnium dibromide", "spins": {"HfBr2": "singlet", "HfBr2⁺": "doublet", "HfBr2⁻": "doublet"}, "in_ωB97M-V_eV": {"adiabatic ionisation energy": 7.57, "adiabatic electron affinity": 1.35}}, {"species": "Br", "name": "bromine atom", "spins": {"Br": "doublet", "Br⁺": "triplet", "Br⁻": "singlet"}, "in_ωB97M-V_eV": {"adiabatic ionisation energy": 11.71, "adiabatic electron affinity": 3.23}}], "thresholds": [{"bond dissociation energy at 0 K": "HfBr3 → HfBr2 + Br", "eV": {"ωB97M-V": 4.28, "PBE0-D3(BJ)": 4.56, "r²SCAN-D4": 4.74, "B2GP-PLYP-D3(BJ)": 4.56, "CCSD(T)": 4.42}, "agreement": "They agree on its sign, and span 0.46 eV (11% of ωB97M-V's).", "of_which_eV": {"zero-point": -0.02, "spin–orbit": -0.19}}, {"dissociative ionisation": "e⁻ + HfBr3 → HfBr2⁺ + Br + 2 e⁻", "eV": {"ωB97M-V": 11.85, "PBE0-D3(BJ)": 11.85, "r²SCAN-D4": 11.98, "B2GP-PLYP-D3(BJ)": 11.88, "CCSD(T)": 11.92}, "agreement": "They agree on its sign, and span 0.13 eV (1% of ωB97M-V's).", "of_which_eV": {"zero-point": -0.02, "spin–orbit": -0.16}, "dissociation_energy_of_HfBr3⁺_into_these_in_ωB97M-V_eV": 4.24}, {"dissociative ionisation": "e⁻ + HfBr3 → HfBr2 + Br⁺ + 2 e⁻", "eV": {"ωB97M-V": 15.99, "PBE0-D3(BJ)": 16.31, "r²SCAN-D4": 16.55, "B2GP-PLYP-D3(BJ)": 16.23, "CCSD(T)": 16.09}, "agreement": "They agree on its sign, and span 0.56 eV (4% of ωB97M-V's).", "of_which_eV": {"zero-point": -0.02, "spin–orbit": -0.24}, "dissociation_energy_of_HfBr3⁺_into_these_in_ωB97M-V_eV": 8.37}, {"dissociative attachment": "e⁻ + HfBr3 → HfBr2⁻ + Br", "eV": {"ωB97M-V": 2.93, "PBE0-D3(BJ)": 3.21, "r²SCAN-D4": 3.44, "B2GP-PLYP-D3(BJ)": 3.13, "CCSD(T)": 2.97}, "agreement": "They agree on its sign, and span 0.51 eV (17% of ωB97M-V's).", "of_which_eV": {"zero-point": -0.03, "spin–orbit": -0.24}, "dissociation_energy_of_HfBr3⁻_into_these_in_ωB97M-V_eV": 4.31}, {"dissociative attachment": "e⁻ + HfBr3 → HfBr2 + Br⁻", "eV": {"ωB97M-V": 1.05, "PBE0-D3(BJ)": 1.3, "r²SCAN-D4": 1.41, "B2GP-PLYP-D3(BJ)": 1.32, "CCSD(T)": 1.16}, "agreement": "They agree on its sign, and span 0.36 eV (34% of ωB97M-V's).", "of_which_eV": {"zero-point": -0.02, "spin–orbit": -0.03}, "dissociation_energy_of_HfBr3⁻_into_these_in_ωB97M-V_eV": 2.43}, {"ion pair": "e⁻ + HfBr3 → HfBr2⁺ + Br⁻ + e⁻", "eV": {"ωB97M-V": 8.62, "PBE0-D3(BJ)": 8.59, "r²SCAN-D4": 8.65, "B2GP-PLYP-D3(BJ)": 8.65, "CCSD(T)": 8.66}, "agreement": "They agree on its sign, and span 0.07 eV (1% of ωB97M-V's).", "of_which_eV": {"zero-point": -0.02, "spin–orbit": 0.0}}]}], "notes": ["In ωB97M-V the lowest dissociative ionisation here is e⁻ + HfBr3 → HfBr2⁺ + Br + 2 e⁻, at 11.85 eV. It's the lowest in the other methods too.", "In ωB97M-V the lowest dissociative attachment here is e⁻ + HfBr3 → HfBr2 + Br⁻, at 1.05 eV. It's the lowest in the other methods too."]}, "structures": [{"species": "HfBr3", "spin": "doublet", "⟨S²⟩_in_ωB97M-V": 0.75, "in_ωB97X-D3(BJ)": {"parts": [{"part": "Hf", "count": 1, "Hirshfeld_charge_e": 0.48, "Hirshfeld_spin": 0.95}, {"part": "Br", "count": 3, "distances_Å": {"Hf–Br": 2.467}, "Hirshfeld_charge_e": -0.16, "Hirshfeld_spin": 0.02}], "angles_degrees": {"Br–Hf–Br": [120]}, "zero_point_energy_eV": 0.059, "harmonic_wavenumbers_cm⁻¹": "40 55 55 233 284 284", "atoms_Å": "Hf 0.000 0.000 0.000; Br 1.184 -1.446 -1.610; Br 0.040 2.450 -0.283; Br -1.221 -1.004 1.893"}}, {"species": "HfBr3⁺", "spin": "singlet", "spins_relaxed": ["singlet", "triplet"], "starts_relaxed": {"by the learned potential": 36, "by DFT": 9}, "in_ωB97X-D3(BJ)": {"parts": [{"part": "Hf", "count": 1, "Hirshfeld_charge_e": 0.93}, {"part": "Br", "count": 3, "distances_Å": {"Hf–Br": 2.395}, "Hirshfeld_charge_e": 0.02}], "angles_degrees": {"Br–Hf–Br": [112]}, "zero_point_energy_eV": 0.07, "harmonic_wavenumbers_cm⁻¹": "53 71 71 286 322 322", "atoms_Å": "Hf 0.000 0.000 0.000; Br 0.509 -1.372 -1.896; Br -0.533 2.241 -0.655; Br -1.734 -0.963 1.342"}}, {"species": "HfBr3⁻", "spin": "singlet", "spins_relaxed": ["singlet", "triplet"], "electronic_energies_of_other_low_spins_over_this_one_eV": {"triplet": {"ωB97M-V": 0.37, "PBE0-D3(BJ)": 0.19, "r²SCAN-D4": 0.19, "B2GP-PLYP-D3(BJ)": 0.44}}, "starts_relaxed": {"by the learned potential": 36, "by DFT": 14}, "in_ωB97X-D3(BJ)": {"parts": [{"part": "Hf", "count": 1, "Hirshfeld_charge_e": -0.05}, {"part": "Br", "count": 3, "distances_Å": {"Hf–Br": 2.526}, "Hirshfeld_charge_e": -0.32}], "angles_degrees": {"Br–Hf–Br": [119, 120, 121]}, "zero_point_energy_eV": 0.048, "harmonic_wavenumbers_cm⁻¹": "28 29 55 199 231 232", "atoms_Å": "Hf 0.000 0.000 0.000; Br 1.229 -1.477 -1.640; Br 0.056 2.511 -0.264; Br -1.277 -1.065 1.902"}}], "notes_on_the_results": {"doubts": ["In ωB97M-V, HfBr2 is a mixture of spins (⟨S²⟩ is 0.19, against 0.00 for a pure singlet), and no energy is corrected for that."]}, "run_times": ["ωB97X-D3(BJ) relaxations of a neutral species, with its vibrations, and its single points in four functionals and with spin–orbit coupling, and its ions at that structure, its Hartree–Fock orbitals and its dipole in small fields, in PySCF (4 atoms): 739 s on 8 vCPUs (AMD EPYC).", "CCSD(T) in a quadruple-zeta basis, in PySCF, 6 runs (4 atoms): 158 to 517 s each on 16 vCPUs (AMD EPYC).", "search over the ions' shapes, conformers and spins, with the learned potential OrbMol-v2, 2 runs (3 to 4 atoms): 13 to 21 s each on 4 vCPUs (AMD EPYC).", "ωB97X-D3(BJ) relaxations of a cation, with its vibrations, and its single points in four functionals and with spin–orbit coupling, in PySCF (4 atoms): 736 s on 8 vCPUs (AMD EPYC).", "ωB97X-D3(BJ) relaxations of an anion, with its vibrations, and its single points in four functionals and with spin–orbit coupling, in PySCF (4 atoms): 1,691 s on 8 vCPUs (AMD EPYC).", "ωB97X-D3(BJ) relaxations of a neutral species, with its vibrations, and its single points in four functionals and with spin–orbit coupling, and its ions at that structure, its Hartree–Fock orbitals and its dipole in small fields, in PySCF, 2 runs (1 to 3 atoms): 18 to 837 s each on 4 vCPUs (AMD EPYC).", "CCSD(T) in a quadruple-zeta basis, in PySCF, 3 runs (3 atoms): 295 to 815 s each on 8 vCPUs (AMD EPYC).", "ωB97X-D3(BJ) relaxations of a cation, with its vibrations, and its single points in four functionals and with spin–orbit coupling, in PySCF, 2 runs (1 to 3 atoms): 17 to 650 s each on 4 vCPUs (AMD EPYC).", "ωB97X-D3(BJ) relaxations of an anion, with its vibrations, and its single points in four functionals and with spin–orbit coupling, in PySCF, 2 runs (1 to 3 atoms): 22 to 735 s each on 4 vCPUs (AMD EPYC).", "CCSD(T) in a quadruple-zeta basis, in PySCF, 3 runs (1 atoms): 13 to 16 s each on 4 vCPUs (AMD EPYC)."]}